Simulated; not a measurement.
{"formula": "KBr7", "space_group": "Cmcm", "property": "spin–orbit splittings at the band edges", "method": {"name": "r²SCAN with spin–orbit coupling", "program": "dft", "known_error": "In our tests on 11 semiconductors with no atom heavier than tellurium, r²SCAN's split-off energies were typically 5% under the measured ones (in Carrier and Wei, arXiv:cond-mat/0403409), while its gaps are usually too narrow, and its spin splittings have had only one test against measurement (Sakano et al., arXiv:1205.3005)."}, "notes": ["The bands, and so the gap, were made self-consistent with spin–orbit coupling, with no atom moved.", "The crystal has an inversion, which with time reversal keeps every level twofold, so no band's spins are split.", "Coordinates of k are in the reciprocal axes of the conventional cell.", "The remaining notes are on the crystal's structure and ground state.", "The gap of a halide in r²SCAN+rVV10 is typically 25 to 35% too narrow, by our tests."], "caution": "The crystal's structure or ground state is in some doubt; see the notes after the results.", "structure": {"cell": {"a": 6.211, "b": 8.39, "c": 21.206}, "sites": [["K", "4c", 0, 0.1807, 0.25], ["Br", "4c", 0, 0.567, 0.25], ["Br", "8f", 0, -0.0614, 0.6004], ["Br", "8f", 0, 0.177, 0.6629], ["Br", "8f", 0, 0.3635, 0.4948]], "relaxed_in": "r²SCAN+rVV10", "starting_structure": "a calculated one from the Open Quantum Materials Database"}, "values": {"r²SCAN_gap_without_the_coupling_eV": 1.27, "r²SCAN_gap_with_the_coupling_eV": 1.22, "valence_top_at": "zone-boundary point k = (0, 1, 0)", "conduction_bottom_at": "Γ", "valence_spin_splitting_meV": 0, "valence_spin_splitting_coefficient_α_eV_Å": 0, "conduction_spin_splitting_meV": 0, "conduction_spin_splitting_coefficient_α_eV_Å": 0}, "ground_state": {"method": "r²SCAN+rVV10", "program": "dft", "energy_above_hull_meV_per_atom": 57, "magnetic_order": "none"}, "notes_on_the_results": {"notes": ["Without the coupling, neither edge is a threefold level that lies clear of the other bands, so no split-off energy is given.", "The remaining notes are on the crystal's structure and ground state.", "The crystal's relaxation moved far from the starting structure."]}, "run_times": {"this_property": ["r²SCAN single point, 2 runs (16 atoms): 9 s (24 k-points) and 29 s (72 k-points) on 4 vCPUs (Intel Xeon).", "r²SCAN single point with band energies, 2 runs (16 atoms, 24 k-points): 13 s (bands at 54 k-points) and 13 s (bands at 26 k-points) on 16 vCPUs (Intel Xeon).", "r²SCAN+SOC single point with band energies (16 atoms, 24 k-points, with a search for the band edges over many further k-points): 23 s on 16 vCPUs (Intel Xeon).", "Together these used 16 vCPU-minutes."]}}